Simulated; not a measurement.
{"title": "HI replacing OH on (*O)₃Si(OH), on α-cristobalite SiO₂(101) with 4.9 single silanols per nm²", "sort": "exchange of an end group", "process": "chemical etching, by neutral molecules or atoms in a vacuum, with no ions, light or solvent", "equation": "(*O)₃Si(OH) + HI(g) → (*O)₃SiI + H₂O(g)", "notation": "A star marks an atom that is bound to the rest of the solid, a dot a dangling bond, and (g) one molecule or atom in the gas.", "surface": "α-cristobalite SiO₂(101) with 4.9 single silanols per nm².", "molecules": ["HI, hydrogen iodide"], "series": [{"series": "A molecule breaks one of a surface atom's bonds (the proton's relay: none; the surface: α-cristobalite SiO₂(101) with 4.9 single silanols per nm²; the site: 1; the bond: to OH; the atom's end groups: (OH); the atom's bonds to the solid: 3)", "what_changes": "the etchant", "here": "HI"}, {"series": "A molecule breaks one of a surface atom's bonds (the etchant: HI; the proton's relay: none; the atom's end groups: (OH); the atom's bonds to the solid: 3; the kind of bond: an end group's)", "what_changes": "the surface and its site", "here": "α-cristobalite SiO₂(101) with 4.9 single silanols per nm²; site 1; (*O)₃Si(OH); bond to OH"}], "method": {"slab": "The slab was cut from the bulk crystal, with two sheets of tetrahedra. Its lowest layers are held at the bulk's places, and their cut bonds are capped with H. Its top was annealed with the learned potential PET-MAD-S 1.6, and r²SCAN+rVV10 then chose among several forms. For this record DFT relaxed all but the 40 held atoms of the slab's 112 (Si₃₂H₁₆O₆₄), in a periodic cell of 12.86 by 12.86 Å at 99° (1.63 nm²) that is 25 Å high.", "dft": "Plane-wave PAW DFT, with a cutoff of 540 eV (around which the plane waves fade out), the Γ point alone, Gaussian smearing of 0.01 eV and a dipole correction. Each gas is one molecule in a box, at the same cutoff. Structures were converged on r²SCAN+rVV10's own forces, to 0.03 eV/Å unless a doubt says otherwise, by our optimiser, in which a learned potential only chooses the next point. Each energy is then a single point with a search for lower electronic states, magnetic ones included. The values in HSE06-D3(BJ), rev-vdW-DF2, RPBE and ωB97M-V are such single points on r²SCAN+rVV10's structures, and not those methods' own minima or saddles. RPBE has no dispersion term, so can put a state that dispersion binds, as it does a large adsorbed molecule, far too high.", "search": "Paths were searched with the potential PET-MAD (PET-MAD-S 1.6, learned from r²SCAN without spin), with D3(BJ) added. From 1 choice of reacting atoms it relaxed 159 poses with the bonds half made, tried to climb from 10 of them to saddles, and drove the bonds from 16 other starts, and found 25 paths, repeats included. 4 of the lowest paths were then tried in DFT. The record gives one that runs downhill from the gas if there is one, and otherwise the lowest, preferring those without side reactions. Each saddle has a negative curvature in DFT, and was followed down on both sides. A lower path, or another reaction altogether, may exist. Any barrier between the gas and the path's start wasn't searched for in DFT. Beside those counts, a second search from 26 new starts, with another learned potential, offered DFT two further paths. The lowest product was also sought by a second search, from new starts. DFT also relaxed an adsorbed form that was built from a like step's. That gave the adsorbed complex.", "clusters": "A value “on a cluster” is the slab's in ωB97M-V, plus the named method's less ωB97M-V's on H5IO4Si, which is cut from each structure around the reacting atoms, with H on its 3 cut bonds. A gas is its own cluster. Those runs are the DFT code's, all-electron and scalar-relativistic, with the functionals in x2c-TZVPPall with added diffuse functions, and with no counterpoise correction. CCSD(T) is on restricted Hartree–Fock orbitals, with a frozen core and frozen natural orbitals, in x2c-TZVPPall, and MP2 adds the step to x2c-QZVPPall with diffuse functions, without extrapolating. Whatever the cluster leaves out, such as most of a molecule's binding by dispersion, stays the hybrid's. As a test of the cut, the change from r²SCAN+rVV10 to ωB97M-V in the barrier differs by 0.06 eV between cluster and slab, or 6% of that value. The lowest product has a cluster of its own, around its reacting atoms and any other changed bonds, which is cut from the surface before the step too. No test of that cut is given.", "zero_point_terms": "They are harmonic, from the vibrations of 8 atoms at and around the reacting bonds, with all the others held.", "warnings": "The optimiser's points go through the program's interface for dynamics, which can warn of a trajectory's energy whenever the search jumps to an unrelated structure. A real change of electronic state at a given structure shows against its single point, and is then listed as a doubt."}, "known_errors": ["Where 17 saddles from the same search were set against experiments, mostly for small molecules on silicon and metals, r²SCAN+rVV10's energy from the gas was off by 0.38 eV on average (70% of their mean size), and too low in 16. Against seven measured activation energies of eliminations from silanes, halodisilanes and germanes in the gas, r²SCAN+rVV10 with zero-point terms was off by 0.18 eV on average (8%), and missed our mark on the changes between like reactions (0.28 eV off, or about 100% of their mean size). On those molecules ωB97M-V (7%) and CCSD(T) (5%) met our marks. The highest step of one atom's removal didn't predict the measured activation energies of eight whole etches of Si and SiO₂, and missed our mark. Three of those, all by halogens or their atoms, had a stage for which no path to a stable product was found, and the other five were off by 0.8 eV on average (about 80%).", "In a random 44 steps with a whole barrier, a harder search from another seed moved that by a mean 0.04 eV (3%), and lowered no highest saddle by over 0.05 eV, but in two it found only a barrier 0.3 or 0.5 eV (5 or 48%) higher. Of eight with a partial or stray path, it lowered one by 1.05 eV (75% of those barriers' mean). Of 11 with no barrier, it gave a saddle in one. ", "Energies are electronic ones, extrapolated to no smearing, with no zero-point, thermal or entropy terms and no spin–orbit coupling. They hold for this slab and coverage, and the slab's size wasn't varied for this case."], "reacting_bonds": {"mechanism_searched": "The reacting Si atom gains I, and the O atom from which it parts gains H.", "site_and_mechanism": "directly", "bonds_to_form": ["Si81–I113", "O105–H114"], "bonds_to_break": ["I113–H114", "Si81–O105"]}, "outcome": "Two saddles were found on the path.", "values": [{"quantity": "barrier", "definition": "The energy of saddle 1 less that of the adsorbed complex. It's the path's largest rise from a minimum to a later saddle. The path itself starts 0.06 eV above the latter, and no barrier between those two was calculated.", "eV": {"r²SCAN+rVV10": 1.0, "CCSD(T) on a cluster": 1.16, "HSE06-D3(BJ)": 0.96, "rev-vdW-DF2": 1.01, "RPBE": 1.17, "ωB97M-V": 1.01}, "agreement": "The slab's 4 methods with dispersion span 0.05 eV, or 5% of r²SCAN+rVV10's value.", "zero_point_term_to_add_eV": {"r²SCAN+rVV10": 0.12}}, {"quantity": "saddle's energy from the gas", "definition": "The energy of saddle 1 less that of the reactants apart. It's negative where the saddle lies below the gas's level.", "eV": {"r²SCAN+rVV10": 0.64, "CCSD(T) on a cluster": 0.88, "HSE06-D3(BJ)": 0.54, "rev-vdW-DF2": 0.69, "RPBE": 1.15, "ωB97M-V": 0.73}, "agreement": "The slab's 4 methods with dispersion agree on the sign, and span 0.19 eV, or 30% of r²SCAN+rVV10's value. RPBE, without dispersion, has the same sign as r²SCAN+rVV10.", "zero_point_term_to_add_eV": {"r²SCAN+rVV10": 0.15}}, {"quantity": "reverse barrier", "definition": "The energy of saddle 1 less that of the path's end. It's the largest such rise on the way back from the path's end.", "eV": {"r²SCAN+rVV10": 0.75, "CCSD(T) on a cluster": 0.91, "HSE06-D3(BJ)": 0.83, "rev-vdW-DF2": 0.76, "RPBE": 1.01, "ωB97M-V": 0.81}, "agreement": "The slab's 4 methods with dispersion span 0.08 eV, or 11% of r²SCAN+rVV10's value.", "zero_point_term_to_add_eV": {"r²SCAN+rVV10": 0.02}}, {"quantity": "adsorption energy", "definition": "The energy of the adsorbed complex less that of the reactants apart. It's negative where the gas binds, before it reacts. Only places near the reacting sites were searched.", "eV": {"r²SCAN+rVV10": -0.35, "CCSD(T) on a cluster": -0.28, "HSE06-D3(BJ)": -0.42, "rev-vdW-DF2": -0.32, "RPBE": -0.03, "ωB97M-V": -0.28}, "agreement": "The slab's 4 methods with dispersion agree on the sign, and span 0.14 eV, or 40% of r²SCAN+rVV10's value.", "zero_point_term_to_add_eV": {"r²SCAN+rVV10": 0.03}}, {"quantity": "reaction energy", "definition": "The energy of the products apart less that of the reactants apart. It's negative where the step releases energy. The surface after was relaxed from this path's end, and may not be in its lowest form.", "eV": {"r²SCAN+rVV10": 0.47, "CCSD(T) on a cluster": 0.51, "HSE06-D3(BJ)": 0.26, "rev-vdW-DF2": 0.44, "RPBE": 0.4, "ωB97M-V": 0.46}, "agreement": "The slab's 4 methods with dispersion agree on the sign, and span 0.21 eV, or 45% of r²SCAN+rVV10's value. RPBE, without dispersion, has the same sign as r²SCAN+rVV10.", "zero_point_term_to_add_eV": {"r²SCAN+rVV10": 0.06}}, {"quantity": "reaction energy to the lowest product found", "definition": "The same equation's energy, to the lowest product of a separate search over sites and conformers, which a learned potential proposed and DFT relaxed. No path to that product was calculated. This case's series take this value. Its route or site: directly. In it Si81 is bonded to O85, O78, O57 and I113; I113 is bonded to Si81.", "eV": {"r²SCAN+rVV10": 0.4, "CCSD(T) on a cluster": 0.43, "HSE06-D3(BJ)": 0.2, "rev-vdW-DF2": 0.37, "RPBE": 0.37, "ωB97M-V": 0.39}, "agreement": "The slab's 4 methods with dispersion agree on the sign, and span 0.20 eV, or 50% of r²SCAN+rVV10's value. RPBE, without dispersion, has the same sign as r²SCAN+rVV10."}, {"quantity": "reaction energy before anything leaves", "definition": "The energy of the path's end less that of the reactants apart.", "eV": {"r²SCAN+rVV10": -0.1, "CCSD(T) on a cluster": -0.03, "HSE06-D3(BJ)": -0.29, "rev-vdW-DF2": -0.07, "RPBE": 0.13, "ωB97M-V": -0.08}, "agreement": "The slab's 4 methods with dispersion agree on the sign, and span 0.22 eV. RPBE, without dispersion, has the opposite sign to r²SCAN+rVV10.", "zero_point_term_to_add_eV": {"r²SCAN+rVV10": 0.13}}, {"quantity": "desorption energy of what leaves", "definition": "The energy of the products apart less that of the path's end. It includes the surface's relaxation afterwards, and no barrier to it was searched for.", "eV": {"r²SCAN+rVV10": 0.57, "CCSD(T) on a cluster": 0.54, "HSE06-D3(BJ)": 0.55, "rev-vdW-DF2": 0.51, "RPBE": 0.26, "ωB97M-V": 0.54}, "agreement": "The slab's 4 methods with dispersion agree on the sign, and span 0.06 eV, or 11% of r²SCAN+rVV10's value. RPBE, without dispersion, has the same sign as r²SCAN+rVV10.", "zero_point_term_to_add_eV": {"r²SCAN+rVV10": -0.08}}], "rate_constants": {"about": "log₁₀ of rates in s⁻¹ over one saddle at one site, by harmonic transition-state theory. Each takes its method's energies, and r²SCAN+rVV10's quantum vibrations of the atoms that the zero-point terms cover, with those under 50 cm⁻¹ raised to that. The spread is that of the methods with dispersion. It isn't the whole error, since tunnelling, other paths, anharmonic motion and the other atoms' entropy are left out. None is given where a barrier is too low for the theory, or from a molecule that the method binds by under 3kT. They haven't been checked against measurements, and aren't rates of growth or etching.", "tables": [{"of": "From the gas over saddle 1. It's for a free site and an ideal gas at 1 Torr, and holds while adsorbed molecules mostly desorb again. None is given where they would mostly fill the site.", "rates": [{"celsius": 25, "log10_per_second": {"r²SCAN+rVV10": -11.4, "CCSD(T) on a cluster": -15.4, "HSE06-D3(BJ)": -9.7, "rev-vdW-DF2": -12.3, "RPBE": -20.0, "ωB97M-V": -12.9}, "spread_in_decades": 5.7}, {"celsius": 250, "log10_per_second": {"r²SCAN+rVV10": -5.7, "CCSD(T) on a cluster": -8.0, "HSE06-D3(BJ)": -4.7, "rev-vdW-DF2": -6.2, "RPBE": -10.6, "ωB97M-V": -6.5}, "spread_in_decades": 3.3}, {"celsius": 600, "log10_per_second": {"r²SCAN+rVV10": -2.6, "CCSD(T) on a cluster": -3.9, "HSE06-D3(BJ)": -2.0, "rev-vdW-DF2": -2.9, "RPBE": -5.5, "ωB97M-V": -3.1}, "spread_in_decades": 1.9}]}, {"of": "From the adsorbed complex over saddle 1. The molecule can desorb instead, so this doesn't rank gases by how readily they react.", "rates": [{"celsius": 25, "log10_per_second": {"r²SCAN+rVV10": -6.8, "CCSD(T) on a cluster": -9.5, "HSE06-D3(BJ)": -6.2, "rev-vdW-DF2": -7.1, "RPBE": null, "ωB97M-V": -7.0}, "spread_in_decades": 3.3}, {"celsius": 250, "log10_per_second": {"r²SCAN+rVV10": 1.2, "CCSD(T) on a cluster": -0.3, "HSE06-D3(BJ)": 1.6, "rev-vdW-DF2": 1.1, "RPBE": null, "ωB97M-V": 1.1}, "spread_in_decades": 1.9}, {"celsius": 600, "log10_per_second": {"r²SCAN+rVV10": 5.5, "CCSD(T) on a cluster": 4.5, "HSE06-D3(BJ)": 5.7, "rev-vdW-DF2": 5.4, "RPBE": null, "ωB97M-V": 5.4}, "spread_in_decades": 1.2}]}, {"of": "Backwards from the path's end over saddle 1. The molecule can desorb instead, so this doesn't rank gases by how readily they react.", "rates": [{"celsius": 25, "log10_per_second": {"r²SCAN+rVV10": -1.4, "CCSD(T) on a cluster": -4.2, "HSE06-D3(BJ)": -2.8, "rev-vdW-DF2": -1.7, "RPBE": -6.0, "ωB97M-V": -2.5}, "spread_in_decades": 2.8}, {"celsius": 250, "log10_per_second": {"r²SCAN+rVV10": 3.9, "CCSD(T) on a cluster": 2.3, "HSE06-D3(BJ)": 3.1, "rev-vdW-DF2": 3.8, "RPBE": 1.3, "ωB97M-V": 3.3}, "spread_in_decades": 1.6}, {"celsius": 600, "log10_per_second": {"r²SCAN+rVV10": 6.7, "CCSD(T) on a cluster": 5.7, "HSE06-D3(BJ)": 6.2, "rev-vdW-DF2": 6.6, "RPBE": null, "ωB97M-V": 6.3}, "spread_in_decades": 1.0}]}]}, "states": {"about": "All of these are r²SCAN+rVV10's, unless a key names another method. An atom's number is its place in the cell, and a bonded neighbour is any atom within about 1.3 times the sum of the covalent radii, which at a saddle can be a mere contact. Energies count from the surface before the step, with any arriving gas far away. An imaginary wavenumber is from DFT's curvature along a direction that the optimiser's model gave, so its size is a lower limit. Stiff vibrations are the harmonic ones above 1300 cm⁻¹, of the atoms around the reacting bonds alone. A slab's gap and edges are those of the whole thin slab at its k-points, surface states and underside included, so they aren't the material's own. Where a molecule has no bound empty level, its LUMO is a state of its box. The dipole is the whole cell's, and is positive where its positive end is on top.", "in_order": [{"state": "the surface before the step", "is": "a minimum", "lengths_Å": {"Si81–O105": 1.63}, "stiff_vibrations_per_cm": [3800], "bonded_neighbours_Å": {"Si81": "O85 1.62, O78 1.62, O57 1.62, O105 1.63", "O105": "H109 0.96, Si81 1.63"}, "bader_charges_e": {"Si81": 3.35, "O105": -1.45}, "gap_eV": {"r²SCAN+rVV10": 6.72, "HSE06-D3(BJ)": 7.77}, "band_edges_from_the_vacuum_eV": {"r²SCAN+rVV10": {"highest_filled": -8.31, "lowest_empty": -1.59}, "HSE06-D3(BJ)": {"highest_filled": -9.17, "lowest_empty": -1.4}}, "dipole_e_Å": -0.08}, {"state": "the arriving gas", "is": "a molecule of HI", "lengths_Å": {"I113–H114": 1.61}, "stiff_vibrations_per_cm": [2322], "bonded_neighbours_Å": {"I113": "H114 1.61", "H114": "I113 1.61"}, "bader_charges_e": {"I113": 0.06, "H114": -0.06}, "homo_lumo_gap_eV": {"r²SCAN+rVV10": 5.62, "HSE06-D3(BJ)": 6.19}}, {"state": "the adsorbed complex", "is": "a minimum off the path, the lowest that was found with the gas whole, which may lie at another site", "energy_eV": -0.35, "lengths_Å": {"I113–H114": 1.66, "H114–O97": 1.75, "I113–H102": 2.68}, "stiff_vibrations_per_cm": [1869, 3818], "bonded_neighbours_Å": {"O97": "H101 0.97, Si73 1.64", "H102": "O98 0.97", "I113": "H114 1.66", "H114": "I113 1.66"}, "bader_charges_e": {"O97": -1.44, "H102": 0.6, "I113": -0.1, "H114": 0.11, "sum over the atoms from the gas": 0.01}, "gap_eV": {"r²SCAN+rVV10": 5.67, "HSE06-D3(BJ)": 6.31}, "dipole_e_Å": -0.09}, {"state": "the path's start", "is": "a minimum", "energy_eV": -0.3, "lengths_Å": {"Si81–I113": 4.37, "O105–H114": 1.7, "I113–H114": 1.66, "Si81–O105": 1.64}}, {"state": "saddle 1", "is": "a saddle", "energy_eV": 0.64, "lengths_Å": {"Si81–I113": 2.91, "O105–H114": 0.97, "I113–H114": 2.49, "Si81–O105": 1.84}, "angles_deg": {"H114–I113–Si81": 53, "O105–Si81–I113": 74, "I113–H114–O105": 111, "Si81–O105–H114": 118}, "imaginary_wavenumber_per_cm": 70, "stiff_vibrations_per_cm": [1501, 3266, 3578], "bonded_neighbours_Å": {"Si81": "O85 1.61, O78 1.62, O57 1.65, O105 1.84, I113 2.91", "O105": "H114 0.97, H109 0.99, Si81 1.84", "I113": "Si81 2.91", "H114": "O105 0.97"}, "bader_charges_e": {"Si81": 3.23, "O105": -1.37, "I113": -0.6, "H114": 0.65}, "gap_eV": {"r²SCAN+rVV10": 4.85, "HSE06-D3(BJ)": 5.5}, "dipole_e_Å": -0.13}, {"state": "intermediate 1", "is": "a minimum", "energy_eV": 0.57, "lengths_Å": {"Si81–I113": 2.63, "O105–H114": 0.97, "I113–H114": 2.84, "Si81–O105": 2.01}}, {"state": "saddle 2", "is": "a saddle", "energy_eV": 0.62, "lengths_Å": {"Si81–I113": 2.52, "O105–H114": 0.97, "I113–H114": 3.07, "Si81–O105": 2.42}, "angles_deg": {"H114–I113–Si81": 62, "O105–Si81–I113": 74, "I113–H114–O105": 76, "Si81–O105–H114": 113}, "imaginary_wavenumber_per_cm": 76, "stiff_vibrations_per_cm": [1645, 3702, 3791], "bonded_neighbours_Å": {"Si81": "O85 1.61, O57 1.63, O78 1.63, I113 2.52", "O105": "H114 0.97, H109 0.97", "I113": "Si81 2.52", "H114": "O105 0.97"}, "bader_charges_e": {"Si81": 3.14, "O105": -1.19, "I113": -0.58, "H114": 0.59}, "gap_eV": {"r²SCAN+rVV10": 5.34, "HSE06-D3(BJ)": 6.01}, "dipole_e_Å": 0.05}, {"state": "the path's end", "is": "a minimum", "energy_eV": -0.1, "lengths_Å": {"Si81–I113": 2.44, "O105–H114": 0.96, "I113–H114": 4.66, "Si81–O105": 4.48}, "stiff_vibrations_per_cm": [1651, 3749, 3835], "bonded_neighbours_Å": {"Si81": "O78 1.61, O57 1.61, O85 1.61, I113 2.44", "O105": "H109 0.96, H114 0.96", "I113": "Si81 2.44", "H114": "O105 0.96"}, "bader_charges_e": {"Si81": 3.17, "O105": -1.18, "I113": -0.63, "H114": 0.6}, "gap_eV": {"r²SCAN+rVV10": 5.76, "HSE06-D3(BJ)": 6.38}, "dipole_e_Å": -0.05}, {"state": "the surface after the step", "is": "a minimum", "lengths_Å": {"Si81–I113": 2.44}, "bonded_neighbours_Å": {"Si81": "O85 1.61, O78 1.61, O57 1.61, I113 2.44", "I113": "Si81 2.44"}, "bader_charges_e": {"Si81": 3.17, "I113": -0.63}, "gap_eV": {"r²SCAN+rVV10": 5.74, "HSE06-D3(BJ)": 6.36}, "band_edges_from_the_vacuum_eV": {"r²SCAN+rVV10": {"highest_filled": -7.24, "lowest_empty": -1.49}, "HSE06-D3(BJ)": {"highest_filled": -7.71, "lowest_empty": -1.35}}, "dipole_e_Å": -0.02}, {"state": "the leaving gas", "is": "a molecule of H₂O", "lengths_Å": {"O105–H114": 0.96}, "stiff_vibrations_per_cm": [1642, 3810, 3913], "bonded_neighbours_Å": {"O105": "H114 0.96, H109 0.96", "H114": "O105 0.96"}, "bader_charges_e": {"O105": -1.14, "H114": 0.57}, "homo_lumo_gap_eV": {"r²SCAN+rVV10": 7.22, "HSE06-D3(BJ)": 7.97}}]}, "structures": {"about": "Positions in Å of the reacting groups and the atoms that hold them, with the vacuum along +z. The minima and saddles are r²SCAN+rVV10's. The slab is periodic in its plane, so two bonded atoms may be printed a cell apart.", "the path's start": "O57 5.26 11.12 11.58; O78 3.73 13.07 12.44; Si81 5.09 12.24 12.73; O85 6.33 13.26 12.82; O105 4.93 11.47 14.17; H109 4.96 10.50 14.17; I113 3.03 12.94 16.52; H114 4.05 12.20 15.43", "saddle 1": "O57 5.36 11.16 11.75; O78 3.82 13.02 12.37; Si81 5.18 12.31 12.91; O85 6.37 13.38 12.88; O105 5.95 11.18 14.15; H109 6.48 10.42 13.80; I113 3.88 12.88 15.45; H114 5.49 11.04 14.99", "saddle 2": "O57 5.41 11.02 11.99; O78 4.03 13.17 12.26; Si81 5.23 12.31 12.96; O85 6.51 13.29 12.92; O105 6.78 11.20 14.44; H109 7.50 11.01 13.83; I113 4.05 12.16 15.18; H114 6.48 10.33 14.73", "the path's end": "O57 5.34 11.13 11.72; O78 3.87 13.18 12.37; Si81 5.17 12.33 12.77; O85 6.49 13.26 12.85; O105 9.10 12.34 14.93; H109 8.19 12.30 14.61; I113 4.84 11.47 15.03; H114 9.49 11.49 14.68"}, "run_times": ["search for the step's paths with the learned potential PET-MAD and D3(BJ) (114 atoms): 1,829 s on 16 vCPUs (AMD EPYC).", "starts for a second search with the learned potential PET-MAD and D3(BJ) (114 atoms): 517 s on 8 vCPUs (AMD EPYC).", "searches for saddles and their ends with a learned potential, and not DFT (114 atoms): 71 s on one shared H100.", "single points on a second search's paths with the learned potential PET-MAD and D3(BJ) (114 atoms): 168 s on 4 vCPUs (AMD EPYC).", "r²SCAN+rVV10 relaxation, with the learned potential PET-MAD choosing the steps, 10 runs (111 to 114 atoms): 52 to 152 s each on 16 vCPUs (AMD EPYC, AMD EPYC 9755, Intel Xeon).", "r²SCAN+rVV10 single point, with a search for lower electronic states, 15 runs (111 to 114 atoms): 44 to 175 s each on 16 vCPUs (AMD EPYC, AMD EPYC 9755, Intel Xeon, Intel Xeon Platinum 8259CL).", "r²SCAN+rVV10 relaxation of a molecule in the DFT code, with the learned potential PET-MAD choosing the steps, 2 runs (2 to 3 atoms): 12 to 29 s each on 8 vCPUs (AMD EPYC, Intel Xeon).", "r²SCAN+rVV10 single point of a molecule in the DFT code, with a search for lower electronic states, 2 runs (2 to 3 atoms): 15 to 33 s each on 8 vCPUs (AMD EPYC, Intel Xeon).", "r²SCAN+rVV10 search for saddles and their ends in the DFT code, with the learned potential PET-MAD choosing the steps (114 atoms): 1,554 s on 16 vCPUs (AMD EPYC).", "search for the lowest product with the learned potential PET-MAD and D3(BJ) (114 atoms): 231 s on 16 vCPUs (AMD EPYC).", "first guesses at the step's saddles with the learned potential PET-MAD and D3(BJ) (114 atoms): 299 s on 16 vCPUs (Intel Xeon).", "relaxations with a learned potential, and not DFT (111 atoms): 16 s on one shared H100.", "checks of the proposed structures with the learned potential PET-MAD and D3(BJ) (114 atoms): 31 s on 8 vCPUs (AMD EPYC).", "rev-vdW-DF2 single point, with a search for lower electronic states, 2 runs (111 to 112 atoms): 29 to 140 s each on 16 vCPUs (AMD EPYC, Intel Xeon).", "RPBE single point, with a search for lower electronic states, 2 runs (111 to 112 atoms): 18 to 38 s each on 16 vCPUs (AMD EPYC, Intel Xeon 6975P-C).", "HSE06-D3(BJ) single point, with a search for lower electronic states (111 atoms): 150 s on 16 vCPUs (AMD EPYC).", "ωB97M-V single point, with a search for lower electronic states (111 atoms): 432 s on 16 vCPUs (AMD EPYC).", "rev-vdW-DF2 single point of a molecule in the DFT code, with a search for lower electronic states, 2 runs (2 to 3 atoms): 14 to 27 s each on 8 vCPUs (AMD EPYC, Intel Xeon).", "RPBE single point of a molecule in the DFT code, with a search for lower electronic states, 2 runs (2 to 3 atoms): 9 to 17 s each on 8 vCPUs (AMD EPYC, Intel Xeon).", "HSE06-D3(BJ) single point of a molecule in the DFT code, with a search for lower electronic states, 2 runs (2 to 3 atoms): 14 to 30 s each on 8 vCPUs (AMD EPYC, Intel Xeon).", "ωB97M-V single point of a molecule in the DFT code, with a search for lower electronic states, 2 runs (2 to 3 atoms): 48 to 82 s each on 8 vCPUs (AMD EPYC, Intel Xeon).", "HSE06-D3(BJ) single point, with a search for lower electronic states (112 atoms): 14 s on one H200.", "ωB97M-V single point, with a search for lower electronic states (112 atoms): 23 s on one H200.", "rev-vdW-DF2 single points on 5 structures in the DFT code, with a search for lower electronic states (114 atoms): 441 s on 16 vCPUs (AMD EPYC 9755).", "RPBE single points on 5 structures in the DFT code, with a search for lower electronic states (114 atoms): 286 s on 16 vCPUs (AMD EPYC 9755).", "HSE06-D3(BJ) single points on 5 structures in the DFT code, with a search for lower electronic states (114 atoms): 63 s on one H100.", "ωB97M-V single points on 5 structures in the DFT code, with a search for lower electronic states (114 atoms): 123 s on one H100.", "r²SCAN+rVV10 force constants by finite differences in the DFT code, 6 runs (111 to 114 atoms): 266 to 936 s each on 16 vCPUs (AMD EPYC, AMD EPYC 9755, Intel Xeon).", "r²SCAN+rVV10 force constants by finite differences in the DFT code, 2 runs (2 to 3 atoms): 31 to 67 s each on 8 vCPUs (AMD EPYC, Intel Xeon).", "single points of a molecule or a capped cluster in HSE06-D3(BJ), ωB97M-V, r²SCAN+rVV10, in a triple-zeta basis, in the DFT code, 9 runs (2 to 11 atoms): 4 to 16 s each on 8 vCPUs (AMD EPYC, AMD EPYC 9755, Intel Xeon).", "CCSD(T) of a molecule or a capped cluster in a triple-zeta basis, with MP2 in a quadruple-zeta one, in the DFT code, 3 runs (2 to 9 atoms): 7 to 18 s each on 8 vCPUs (AMD EPYC, Intel Xeon).", "CCSD(T) of a molecule or a capped cluster in a triple-zeta basis, with MP2 in a quadruple-zeta one, in the DFT code, 6 runs (8 to 11 atoms): 33 to 65 s each on 16 vCPUs (AMD EPYC, AMD EPYC 9755, Intel Xeon)."]}